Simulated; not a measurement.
{"formula": "C15H15NO8", "space_group": "P-1", "property": "relaxed structure and formation energy", "method": {"name": "r²SCAN+rVV10", "program": "dft", "known_error": "On molecular and organic crystals with hydrogen in our tests, none with a Hubbard U, it put 14 formation energies 0.1 eV per atom below their measured enthalpies, and made volumes 5% too small, on average. Its competing phases and elements may have used any of our builds. Put on one zero, their energies agreed within 0.13 meV per atom in nine of ten, but about one magnetic run in fifty ended in another state."}, "notes": ["The hull is built from a list of measured and predicted phases of these elements, in the same method. Most of those were relaxed by a learned potential and then loosely by DFT, which in a few left the potential's cell as it was.", "The formation energy leaves out zero-point energy, which matters with so much hydrogen.", "The cohesive energy is relative to free atoms, and not to free molecules.", "An organic compound can lie far above the hull and still keep, since its bonds change only over high barriers.", "The groups are judged by their atoms' distances, and leave out bonds to metals.", "A label such as C1 counts that element's sites, in the structure's order.", "The formation energy is relative to graphite, H₂ molecules, O₂ molecules and N₂ molecules.", "Our list of phases has no other structure of this formula, so none was compared.", "In a crystal of molecules, the gap in r²SCAN+rVV10 was typically 35 to 45% narrower than by G₀W₀ in our tests."], "values": {"formation_energy_eV_per_atom": -0.333, "energy_above_hull_meV_per_atom": 325, "cohesive_energy_eV_per_atom": 4.9, "band_gap_eV": 2.32, "gap_is_direct": false, "least_direct_gap_eV": 2.33, "density_g_per_cm3": 1.54, "volume_Å3_per_atom": 9.31, "magnetic_order": "none", "covalent_groups_of_non_metals_per_formula_unit": {"C15H15NO8": 1}, "dimensions_of_bonding": 0, "is_polar": false, "nearest_neighbours_Å": {"H–O": 0.98, "C–H": 1.08, "C–O": 1.21, "O–N": 1.23, "C–C": 1.34}, "neighbours": {"C1": "2 H at 1.09 Å (107° apart) and 2 C at 1.51 and 1.54 Å (C–C–C 110°)", "C2": "2 O at 1.38 and 1.45 Å and 2 C at 1.51 and 1.54 Å", "C3": "2 C at 1.34 and 1.48 Å and 1 O at 1.36 Å", "C4 and C12": "2 O at 1.21 to 1.32 Å (124 to 125° apart) and 1 C at 1.48 to 1.54 Å", "C5, C7, C9, C11 and C13": "1 H at 1.08 to 1.09 Å and 2 C at 1.34 to 1.50 Å (C–C–C 119 to 122°)", "C6": "1 H at 1.10 Å and 3 C (1 at 1.50, 1 at 1.51 and 1 at 1.54 Å)", "C8": "3 C (2 at 1.40 and 1 at 1.51 Å)", "C10": "2 C at 1.39 Å and 1 N at 1.46 Å", "C14 and C15": "3 H at 1.08 to 1.09 Å and 1 O at 1.44 to 1.45 Å", "H1": "1 O at 0.98 Å, facing 1 O at 1.77 Å (O–H···O 162°)", "H2, H3, H4, H5, H6, H7, H8, H9, H10, H11, H12, H13, H14 and H15": "1 C at 1.08 to 1.10 Å", "O1 and O6": "1 C at 1.21 to 1.22 Å", "O2": "1 H at 0.98 Å and 1 C at 1.38 Å", "O3, O5 and O8": "2 C at 1.32 to 1.45 Å (115° apart)", "O4 and O7": "1 N at 1.23 Å", "N": "2 O at 1.23 Å (123° apart) and 1 C at 1.46 Å"}, "lowest_mixture_of_other_formulas": [{"formula": "H2O", "space_group": "R-3", "share_of_atoms": 0.385, "formation_energy_eV_per_atom": -1.067, "structure_is_from": "the Materials Project"}, {"formula": "C", "share_of_atoms": 0.359}, {"formula": "NH4HCO3", "space_group": "Pccn", "share_of_atoms": 0.256, "formation_energy_eV_per_atom": -0.965, "structure_is_from": "the Materials Project"}], "energy_above_that_mixture_meV_per_atom": 325}, "structure": {"cell": {"a": 7.743, "b": 7.926, "c": 13.184, "alpha": 75.27, "beta": 75.21, "gamma": 70.94}, "sites": [["C", "2i", 0.0392, 0.0692, 0.2931], ["C", "2i", 0.0874, 0.9782, 0.1975], ["C", "2i", 0.1071, 0.752, 0.888], ["C", "2i", 0.1365, 0.6329, 0.9923], ["C", "2i", 0.144, 0.5341, 0.656], ["C", "2i", 0.1679, 0.8227, 0.6895], ["C", "2i", 0.171, 0.4119, 0.5912], ["C", "2i", 0.2009, 0.6928, 0.6156], ["C", "2i", 0.2184, 0.7198, 0.7949], ["C", "2i", 0.2546, 0.4504, 0.4848], ["C", "2i", 0.2828, 0.7288, 0.5079], ["C", "2i", 0.2948, 0.8836, 0.1625], ["C", "2i", 0.31, 0.6078, 0.4416], ["C", "2i", 0.3314, 0.3818, 0.0843], ["C", "2i", 0.3964, 0.1269, 0.8454], ["H", "2i", 0.0203, 0.7892, 0.1594], ["H", "2i", 0.0704, 0.9664, 0.3637], ["H", "2i", 0.0786, 0.5055, 0.7394], ["H", "2i", 0.1262, 0.1598, 0.2794], ["H", "2i", 0.1284, 0.2889, 0.6227], ["H", "2i", 0.2239, 0.3116, 0.1141], ["H", "2i", 0.253, 0.9169, 0.6521], ["H", "2i", 0.3259, 0.8522, 0.4758], ["H", "2i", 0.3444, 0.6086, 0.7965], ["H", "2i", 0.3328, 0.4572, 0.1422], ["H", "2i", 0.3252, 0.0688, 0.8082], ["H", "2i", 0.3762, 0.6321, 0.3585], ["H", "2i", 0.356, 0.2746, 0.8244], ["H", "2i", 0.3665, 0.0867, 0.9321], ["H", "2i", 0.4665, 0.2875, 0.0635], ["O", "2i", 0.0198, 0.649, 0.0742], ["O", "2i", 0.0164, 0.1422, 0.7825], ["O", "2i", 0.0535, 0.111, 0.101], ["O", "2i", 0.2399, 0.1785, 0.4592], ["O", "2i", 0.2967, 0.5052, 0.9857], ["O", "2i", 0.3447, 0.7684, 0.108], ["O", "2i", 0.3636, 0.3502, 0.3243], ["O", "2i", 0.4069, 0.9457, 0.1948], ["N", "2i", 0.288, 0.3178, 0.4182]], "relaxed_in": "r²SCAN+rVV10", "before_relaxation": {"source": "a measured one from the Crystallography Open Database", "space_group": "P-1", "cell": {"a": 7.862, "b": 8.123, "c": 13.285, "alpha": 75.63, "beta": 74.17, "gamma": 70.76}, "sites": [["C", "2i", 0.0393, 0.0805, 0.2943], ["C", "2i", 0.0891, 0.9892, 0.1994], ["C", "2i", 0.0994, 0.75, 0.886], ["C", "2i", 0.1282, 0.6422, 0.9914], ["C", "2i", 0.1479, 0.5248, 0.6553], ["C", "2i", 0.1644, 0.8106, 0.6884], ["C", "2i", 0.177, 0.4035, 0.591], ["C", "2i", 0.1984, 0.6815, 0.6149], ["C", "2i", 0.2098, 0.7134, 0.7941], ["C", "2i", 0.2576, 0.4424, 0.4846], ["C", "2i", 0.277, 0.7167, 0.5072], ["C", "2i", 0.2947, 0.8907, 0.1673], ["C", "2i", 0.3062, 0.5973, 0.4412], ["C", "2i", 0.3231, 0.3985, 0.0819], ["C", "2i", 0.4004, 0.1142, 0.8465], ["H", "2i", 0.0152, 0.8161, 0.1704], ["H", "2i", 0.0617, 0.9908, 0.3585], ["H", "2i", 0.0924, 0.5008, 0.7284], ["H", "2i", 0.1183, 0.1595, 0.2822], ["H", "2i", 0.1427, 0.2967, 0.619], ["H", "2i", 0.2255, 0.3396, 0.1136], ["H", "2i", 0.2434, 0.8924, 0.6551], ["H", "2i", 0.311, 0.8235, 0.4786], ["H", "2i", 0.3222, 0.6219, 0.7952], ["H", "2i", 0.3274, 0.4678, 0.1315], ["H", "2i", 0.332, 0.0544, 0.823], ["H", "2i", 0.3585, 0.6219, 0.3677], ["H", "2i", 0.3669, 0.2406, 0.8161], ["H", "2i", 0.3697, 0.0995, 0.9242], ["H", "2i", 0.4418, 0.3092, 0.0672], ["O", "2i", 0.0164, 0.6662, 0.0736], ["O", "2i", 0.0179, 0.1253, 0.7802], ["O", "2i", 0.0623, 0.116, 0.1035], ["O", "2i", 0.2565, 0.171, 0.4592], ["O", "2i", 0.2853, 0.5151, 0.9836], ["O", "2i", 0.3449, 0.7671, 0.1232], ["O", "2i", 0.3602, 0.3459, 0.3232], ["O", "2i", 0.4027, 0.9628, 0.189], ["N", "2i", 0.2942, 0.3106, 0.4176]]}}, "measured": ["Measured at 93 K: a = 7.862 Å, b = 8.123 Å, c = 13.285 Å, α = 75.63°, β = 74.17° and γ = 70.76° (Chem.Commun., 2014; COD 7115979). The relaxed volume is 4.3% smaller. In the measured cell, the relaxed fractional coordinates put every atom but H within 0.20 Å of its measured place, and every H within 0.30 Å. A measured place of H is often rough, above all where it was found with X-rays, which hardly see H and put it too near the atom that it is bonded to."], "notes_on_the_results": {"notes": ["DFT reaches this structure both by itself and after a learned potential has taken the relaxation's first steps. No distortion of lower symmetry was looked for, except any that an order of spins or orbitals brings, so the crystal may be unstable against one.", "The strongest bonds, judged by their lengths, form separate C₁₅H₁₅O₈N groups, and the shortest contact between those is H–O at 1.77 Å. Between atoms other than H it is O–O at 2.72 Å.", "No moments survive from a start with parallel spins.", "The band gap is indirect, from the zone-boundary point k = (0.5, 0.5, 0.5) to the zone-boundary point k = (0.5, 0, 0.5). The least direct gap lies at the zone-boundary point k = (0.5, 0, 0.5). Here k is in the reciprocal axes of the conventional cell."]}, "run_times": {"relaxation_and_ground_state": ["The learned potential PET-MAD, first guess at the structure, which DFT may not use (78 atoms): 76 s on 4 vCPUs (AMD EPYC).", "r²SCAN+rVV10 single point, 2 runs (78 atoms, 18 k-points, spin-polarised): 36 to 48 s each on 16 vCPUs (Intel Xeon).", "r²SCAN+rVV10 relaxation, 4 runs (78 atoms): from 33 s (12 k-points, 15 steps) to 3.3 min (18 k-points, 15 steps) on 16 vCPUs, summing to 5.5 min.", "r²SCAN+rVV10 single point with band energies, 2 runs (78 atoms, 18 k-points): 17 s (bands at 60 k-points) and 28 s (bands at 96 k-points) on 16 vCPUs (AMD EPYC).", "Together these used 2.1 vCPU-hours."]}}